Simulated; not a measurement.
{"property": "capture of carriers at a defect's level", "host": "monoclinic HfO₂", "formula": "HfO2", "space_group": "P2_1/c", "defect": "La on a site of Hf next to Si on a site of Hf", "symbol": "La_Hf–Si_Hf", "level": "(0/-1)", "series": ["Capture at the levels of La_Hf–Si_Hf in monoclinic HfO₂", "Capture at the (0/-1) level of La_Hf in monoclinic HfO₂, alone and with a neighbouring defect", "Capture at the (0/-1) level of Si_Hf in monoclinic HfO₂, alone and with a neighbouring defect"], "method": "Every value is calculated by DFT, and not measured, in our plane-wave PAW DFT code. Each is under its method's name: the screened hybrid HSE06; DD-r²SCAN, which is r²SCAN with a share of 1/ε∞ = 0.22 of unscreened exact exchange; the middle-range hybrid HISS; or plain r²SCAN, whose gap is too narrow. The cell has 144 sites, on r²SCAN's lattice, with one mean-value k-point and smooth cutoffs centred on 510 eV (HSE06 and HISS) and 540 eV (DD-r²SCAN and r²SCAN). Each charge's start came from a search of many sites, shapes and spins in r²SCAN and HSE06, on an earlier build. HSE06 relaxed those starts. To find two states that a downhill path joins, one charge's structure is then given the other charge and relaxed. Each method relaxed both states at those spins, and followed each along the line through the minima, with closed shells kept unpolarised. Lower electronic states were searched for at both minima's structures, and not at the other points. The points take a looser SCF tolerance than the default, which moved a test's energy by under 0.2 meV. Where the carrier leaves its orbital on the defect, the difference of the two curves is extended as a straight line. Levels have Kumagai and Oba's correction (Phys. Rev. B 89, 195205), and count from that method's own band edges. The ions beyond the cell are added, as a second vibration that a point charge displaces, to the relaxation energies, Huang–Rhys factors, light, barriers and cross-sections. Cross-sections follow Alkauskas, Yan and Van de Walle (Phys. Rev. B 90, 075202), on each method's anharmonic curves. All take HSE06's electron–phonon coupling with the bands within 26 meV of the edge, uncorrected for the cell's charge, and a point charge's Sommerfeld factor at HSE06's harmonic mean mass. That analysis is by our own code. There is no spin–orbit coupling, dispersion term, vibrational entropy or narrowing of the gap by vibrations.", "lab_check": {"result": "This kind missed most of the marks that were set before it was compared with measurements. Only its levels passed. The figures are HSE06's, mostly for Si, Ge and GaN, and no gate oxide or silicon nitride was checked.", "levels": "Passed in HSE06 and DD-r²SCAN, and missed in the other two. 55 of 57 were found, and missed by 0.13 eV on average (10% of the gap), and by up to 0.67. DD-r²SCAN's missed by 0.13, HISS's by 0.18 and r²SCAN's by 0.28. Differences within a host missed by 0.14 eV, which is 90% of their mean size, though those over 0.2 eV had the right sign in 93% of pairs. The only three in oxides (Ga₂O₃ and ZnO) were all about 0.4 eV too shallow (34 to 71% of their depth). HSE06's gaps of GaN and AlN are 8% too narrow, and the other hybrids' 5 to 16% too wide. Oxides' gaps may be further off.", "relaxation_energies": "Missed. 20 were too large by 0.17 eV on average (53% of the measured mean), as an offset and not a factor, and the other hybrids' were larger still. In GaN about 0.07 eV of that comes from how the measured ones are defined. Changes within a host were good to 28%, and those over 0.1 eV had the right sign in 96% of pairs. Ten phonon energies were 37% too low, largely as they leave out the ions beyond the cell.", "light": "Missed. All 16 energies were too low, by 0.45 eV on average (17%; DD-r²SCAN's missed by 12% and HISS's by 11%) and by up to 1.3 in ZnO, though changes over 0.2 eV within a host all had the right sign. Ten widths in GaN were within 11% on average, but their order was unreliable.", "cross_sections": "Missed badly. 30 of 44 got a value. The 16 that release under three times their relaxation energy were off by a median factor of 10, and by up to 10⁵. The other 14 were off by a median factor of about 6,000, and by up to 10¹⁰ or more, nearly all too low, as were all 7 at attractive centres.", "barriers": "Missed. The cross-sections' own had a value for only 11, which missed by 0.02 eV on average, or as much as their size. Of the 16 classical barriers on the curves, 8 were under 0.1 eV, and the rest were 0.12 to 2.3 eV. So a high barrier or a small cross-section here doesn't show that the real capture is slow."}, "known_error": "A random sample, of 69 levels of 25 defects, was repeated in HSE06 in a cell about twice as large, at one k-point. In gaps over 2 eV the levels moved by 0.3% of the gap on average, the relaxation energies by 1.5% of their mean and the barriers by 5% of theirs. In narrower gaps those were 1.3%, 7% and 27%, the last mostly in a few cases. Cross-sections typically moved under twofold, but at worst by over 10⁵ (in Ge). By the later, fuller set of those repeats, about one in nine distances between the minima, and one in seven Huang–Rhys factors, moved by 10% or more. Searching 26 crossings in all coordinates changed their barriers by about 20% of their mean, and lowered 5 by over 0.1 eV. In a small cell, VASP's HSE06 repeated 172 sums of the two relaxation energies to 0.3% of their mean in the wider gaps, and to 0.5% in the narrower. In one more it ended in another electronic state, and was 55% higher. A barrier that rests on an extended curve is rough. Searching 61 defects again, with three times the random moves, found a lower state at 7 of their 183 stable charges (4%).", "definitions": "Q is the mass-weighted distance along the straight line from the higher charge's minimum (x = 0) to the lower's (x = 1). A charge's relaxation energy is its energy at the other's structure above its own minimum. Its phonon energy is from the cell's curvature along Q about that minimum, and its Huang–Rhys factor counts the phonons in its relaxation. A barrier on the curves is the least classical energy at which the two states meet, with the carrier at its band's edge. Tunnelling or a crossing off the line can make a real activation energy far lower, and a repulsive centre's field adds to it. Marcus's is (released − λ)²/4λ, for the mean relaxation energy λ, where the two are within twofold. A capture is inverted if it releases more than the final charge's relaxation energy. Light's energies are vertical ones, between the level and that band's edge. They're given where they lie in the gap and both charges keep the carrier on the defect, and don't show that it glows. A width is at half height, for a Gaussian. It takes one vibration along the line for all those in the cell, and so is narrower than they would give wherever soft and stiff ones both take part. A cross-section is for direct capture by many phonons alone, into one final structure, and is the coefficient over √(3kT/m), with the density-of-states mass. It leaves out capture through excited or hydrogen-like states, other vibrations, Auger capture and light, so a real one can be far larger. The carrier is taken to be in its band, though many oxides trap holes by themselves. A host's atom between the sites, with an empty site beside it, has sometimes just swung aside by about 1 Å, with its bonds whole. A small v is a vacancy.", "notes_with_values_in_HSE06_unless_they_name_another_method": ["In this host HSE06 traps a hole with no defect, about 0.11 eV from its band's edge. So a defect binds one only by as much as its level is deeper than that.", "Some of these results are doubtful; see the notes after them."], "band_gap_eV": {"HSE06": 5.72, "DD-r²SCAN": 6.58, "HISS": 6.58, "r²SCAN": 4.59}, "level_above_valence_band_eV": {"HSE06": 1.29, "DD-r²SCAN": 1.74, "HISS": 1.72, "r²SCAN": 0.66}, "distance_between_the_minima_u½Å": {"HSE06": 3.05, "DD-r²SCAN": 3.08, "HISS": 3.1, "r²SCAN": 2.9}, "longest_move_of_an_atom_Å": {"HSE06": 0.26, "DD-r²SCAN": 0.27, "HISS": 0.27, "r²SCAN": 0.25}, "part_of_each_relaxation_energy_from_ions_beyond_the_cell_eV": 0.28, "states": [{"charge": 0, "net_spin_μB": 1, "structure_in_HSE06": "One La lies 0.36 Å from a 7-fold site of Hf, with 7 O at 2.22 to 2.60 Å. One Si lies 0.45 Å from a 7-fold site of Hf, with 5 O at 1.67 to 1.84 Å. Those two atoms are 3.74 Å apart.", "relaxation_is_a_rough_one_from_an_extended_curve_in": "HSE06, DD-r²SCAN and r²SCAN", "relaxation_energy_eV": {"HSE06": 1.28, "DD-r²SCAN": 1.36, "HISS": 1.42, "r²SCAN": 1.11}, "phonon_energy_meV": {"HSE06": 32, "DD-r²SCAN": 33, "HISS": 34, "r²SCAN": 29}, "Huang_Rhys_factor": {"HSE06": 34.0, "DD-r²SCAN": 36.0, "HISS": 37.0, "r²SCAN": 31.0}}, {"charge": -1, "net_spin_μB": 0, "structure_in_HSE06": "One La lies 0.34 Å from a 7-fold site of Hf, with 7 O at 2.24 to 2.54 Å. One Si lies 0.42 Å from a 7-fold site of Hf, with 5 O at 1.68 to 1.86 Å. Those two atoms are 3.66 Å apart.", "relaxation_energy_eV": {"HSE06": 1.65, "DD-r²SCAN": 1.69, "HISS": 1.8, "r²SCAN": 1.41}, "phonon_energy_meV": {"HSE06": 34, "DD-r²SCAN": 34, "HISS": 35, "r²SCAN": 33}, "Huang_Rhys_factor": {"HSE06": 44.0, "DD-r²SCAN": 45.0, "HISS": 47.0, "r²SCAN": 38.0}}], "electron_capture": {"reaction": "La_Hf–Si_Hf(0) + e⁻ → La_Hf–Si_Hf(-1)", "centre": "neutral", "energy_released_eV": {"HSE06": 4.43, "DD-r²SCAN": 4.84, "HISS": 4.86, "r²SCAN": 3.92}, "barrier_rests_on_an_extended_curve_in": "r²SCAN", "Marcus's_barrier_eV": {"HSE06": 1.51, "DD-r²SCAN": 1.8, "HISS": 1.64, "r²SCAN": 1.41}, "emitted_light_eV": {"HSE06": 2.79, "DD-r²SCAN": 3.15, "HISS": 3.06, "r²SCAN": 2.51}, "its_width_at_0_K_eV": {"HSE06": 0.67, "DD-r²SCAN": 0.67, "HISS": 0.7, "r²SCAN": 0.62}, "absorbed_light_that_frees_the_carrier_eV": {"HISS": 6.28}, "direct_multiphonon_cross_section_at_300_K_cm²": {"HSE06": "under 1e-24", "DD-r²SCAN": "under 1e-24", "HISS": "under 1e-24", "r²SCAN": 1.3e-24}, "in_HSE06": {"coupling_eV_per_u½Å": 0.022, "coupling_taken_at": "La_Hf–Si_Hf(0)", "Sommerfeld_factor_at_300_K": 1.0}}, "hole_capture": {"reaction": "La_Hf–Si_Hf(-1) + h⁺ → La_Hf–Si_Hf(0)", "centre": "attractive", "energy_released_eV": {"HSE06": 1.29, "DD-r²SCAN": 1.74, "HISS": 1.72, "r²SCAN": 0.66}, "barrier_rests_on_an_extended_curve_in": "HSE06, DD-r²SCAN, HISS and r²SCAN", "barrier_on_the_curves_eV": {"HSE06": 0.0, "DD-r²SCAN": 0.03, "HISS": 0.02, "r²SCAN": 0.05}, "Marcus's_barrier_eV": {"HSE06": 0.01, "DD-r²SCAN": 0.01, "HISS": 0.0, "r²SCAN": 0.07}, "emitted_light_eV": {"HISS": 0.29}, "absorbed_light_that_frees_the_carrier_eV": {"HSE06": 2.93, "DD-r²SCAN": 3.43, "HISS": 3.51, "r²SCAN": 2.07}, "doubts_on_the_cross_section": "A value over 1.4e-14 cm² passes what s-wave scattering allows at 300 K, so it only shows that the capture is very fast.", "direct_multiphonon_cross_section_at_300_K_cm²": {"HSE06": 1.4e-14, "DD-r²SCAN": 7e-15, "HISS": 9.3e-15, "r²SCAN": 2.3e-15}, "its_range_among_the_hybrids_in_decades": 0.3, "in_HSE06": {"coupling_eV_per_u½Å": 0.0054, "coupling_taken_at": "La_Hf–Si_Hf(0)", "Sommerfeld_factor_at_300_K": 15.0, "coefficient_at_300_K_cm³_per_s": 9.5e-08, "cross_section_cm²": {"150 K": 3.3e-14, "450 K": 8.4e-15}, "its_activation_energy_near_300_K_eV": -0.03}}, "agreement_between_methods": {"the_level_lies": {"in the gap's lower half": "HSE06, DD-r²SCAN, HISS and r²SCAN"}, "the_lower_barrier_on_the_curves_is": {"the hole's": "HSE06, DD-r²SCAN, HISS and r²SCAN"}, "the_electron's_capture_is": {"inverted": "HSE06, DD-r²SCAN, HISS and r²SCAN"}, "the_hole's_capture_is": {"inverted": "HSE06, DD-r²SCAN and HISS", "not inverted": "r²SCAN"}, "range_of_λ_among_the_hybrids_as_percent_of_its_mean": 10}, "atoms_in_HSE06": {"orbital_that_takes_the_carrier": "By Löwdin's projections at x = 0.5 and one k-point, which can make like atoms differ, it has 46% on O13 (mostly p) and 33% on O2 (mostly p), and 8% on the half of the atoms that is furthest from the defect.", "bonds_and_near_distances_that_change_most_Å_from_0_to_-1": ["O2–O13 2.10 → 2.47", "O2–La1 2.599 → 2.407", "Hf2–O13 2.109 → 2.014", "O3–Si1 1.771 → 1.855", "Hf1–O14 2.071 → 2.151", "O13–Hf3 2.164 → 2.084", "Hf1–O2 2.264 → 2.193"], "columns": "atom | place at x = 0, in Å from the defect's middle | move to x = 1, in Å | moments at x = 0 and 1, in μB | Bader charges likewise", "nearest_atoms": ["La1 | -1.23 1.39 0.25 | -0.02 0.00 0.00 | 0.01 0.00 | 2.20 2.19", "Si1 | 1.23 -1.39 -0.25 | -0.06 0.06 0.03 | 0.01 0.00 | 3.28 3.27", "O1 | -0.28 -2.11 -0.33 | 0.00 -0.06 -0.05 | 0.01 0.00 | -1.53 -1.53", "O2 | 0.96 0.04 0.68 | -0.26 -0.01 -0.01 | 0.39 0.00 | -1.26 -1.54", "O3 | 2.30 -2.40 -1.23 | 0.00 0.00 0.01 | 0.00 0.00 | -1.53 -1.51", "O4 | 1.99 -2.27 1.16 | -0.02 0.04 0.00 | 0.00 0.00 | -1.51 -1.51", "O5 | 0.69 -0.42 -1.72 | 0.00 -0.01 -0.04 | 0.01 0.00 | -1.48 -1.48", "O6 | -0.31 3.31 -0.39 | -0.01 0.01 -0.01 | 0.00 0.00 | -1.34 -1.35", "O7 | -2.26 -0.05 -1.19 | -0.01 -0.01 -0.01 | 0.00 0.00 | -1.40 -1.40", "O8 | -0.62 2.22 2.36 | 0.01 0.00 -0.02 | 0.00 0.00 | -1.35 -1.36", "O9 | -2.67 -0.08 1.58 | -0.02 0.00 0.01 | 0.00 0.00 | -1.40 -1.40", "O10 | -2.65 2.65 -1.36 | -0.02 0.02 -0.02 | 0.00 0.00 | -1.40 -1.40", "O11 | -3.07 2.71 1.39 | -0.02 0.01 0.01 | 0.00 0.00 | -1.40 -1.41", "O12 | 3.12 0.20 -1.16 | -0.04 -0.02 0.04 | 0.00 0.00 | -1.38 -1.39", "O13 | 2.75 0.22 1.75 | 0.11 0.05 0.09 | 0.50 0.00 | -1.03 -1.35", "Hf1 | 1.06 1.15 2.65 | 0.03 -0.08 -0.09 | -0.01 0.00 | 2.75 2.75", "Hf2 | 3.19 -1.44 2.97 | 0.02 0.07 -0.02 | 0.01 0.00 | 2.76 2.76", "Hf3 | 3.60 1.59 0.30 | 0.00 -0.04 0.06 | 0.00 0.00 | 2.78 2.77", "O14 | 1.67 2.62 3.98 | 0.01 -0.02 -0.03 | 0.00 0.00 | -1.40 -1.41", "O15 | 4.39 2.29 2.21 | 0.08 0.07 -0.01 | 0.02 0.00 | -1.35 -1.35"]}, "curves_in_HSE06": {"columns": "x | Q in u½Å | the cell's energy in eV above its own minimum, of La_Hf–Si_Hf(0) | of La_Hf–Si_Hf(-1). Brackets mark a point that the curve leaves out, as one charge's electrons are changing their state there or before it, and a dash one that wasn't obtained.", "points": ["-1.31 | -3.98 | 2.630 | (7.845)", "-1.00 | -3.04 | 1.429 | 5.987", "-0.68 | -2.09 | 0.626 | 4.137", "-0.36 | -1.09 | 0.161 | 2.604", "0.00 | 0.00 | 0.000 | 1.361", "0.25 | 0.76 | 0.070 | 0.749", "0.50 | 1.52 | 0.266 | 0.327", "0.75 | 2.29 | 0.568 | 0.080", "1.00 | 3.05 | (0.946) | 0.000", "1.33 | 4.05 | (1.262) | 0.135", "1.70 | 5.17 | – | 0.594", "2.07 | 6.31 | – | 1.396", "2.47 | 7.53 | – | 2.597"]}, "host_crystal": {"primitive_cell_Å": ["5.1136 0.0000 -0.0068", "0.0000 5.1816 0.0000", "-0.8647 0.0000 5.2237"], "supercell_matrix": [[-1, 2, -1], [1, 2, 1], [2, -1, -1]], "nearest_image_Å": 12.4, "means_over_directions_in_r²SCAN": {"optical_permittivity": 4.55, "static_permittivity": 17.6, "mean_longitudinal_optical_phonon_meV": 83}, "masses_of_one_band_and_valley_in_HSE06": {"electron": {"density_of_states": 1.6, "harmonic_mean": 1.3}, "hole": {"density_of_states": 3.1, "harmonic_mean": 2.7}}}, "notes_on_the_results": {"notes_with_values_in_HSE06_unless_they_name_another_method": ["The search for starts, in HSE06 or r²SCAN, met a state a little under its own lowest La_Hf–Si_Hf(0), at this charge or another, in which the host had rearranged further or another defect had formed. That state wasn't taken as a start.", "This La_Hf–Si_Hf(-1) lies 0.03 eV above the lowest that was found at that charge. The level between the two charges' lowest states is at 1.26 eV from the valence band's edge.", "When the lowest La_Hf–Si_Hf(-1) was given a hole, it relaxed to a state 0.08 eV above the lowest La_Hf–Si_Hf(0)."]}, "run_times": ["HSE06 relaxation and search for lower electronic states in our DFT code, 4 runs (144 atoms): 31 to 47 s each on one H100.", "HSE06 in our DFT code: both charges' relaxations, the points of both curves, and the searches for lower electronic states (144 atoms): 239 s on one H100.", "HSE06 relaxation of the perfect supercell, and band edges in the primitive cell, in our DFT code (144 atoms): 19 s on one H200.", "HSE06 electron–phonon couplings with the band edges in our DFT code (144 atoms): 144 s on one H100.", "DD-r²SCAN in our DFT code: both charges' relaxations, the points of both curves, and the searches for lower electronic states (144 atoms): 302 s on one H100.", "DD-r²SCAN relaxation of the perfect supercell, and band edges in the primitive cell, in our DFT code (144 atoms): 17 s on one H200.", "HISS in our DFT code: both charges' relaxations, the points of both curves, and the searches for lower electronic states (144 atoms): 305 s on one H100.", "HISS relaxation of the perfect supercell, and band edges in the primitive cell, in our DFT code (144 atoms): 49 s on one H200.", "r²SCAN in our DFT code: both charges' relaxations, the points of both curves, and the searches for lower electronic states (144 atoms): 1,167 s on 32 vCPUs (Intel Xeon 6975P-C).", "r²SCAN relaxation of the perfect supercell, and band edges in the primitive cell, in our DFT code (144 atoms): 20 s on 32 vCPUs (AMD EPYC)."]}